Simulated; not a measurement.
{"formula": "C4H10N4O2", "space_group": "C2/c", "property": "orbital make-up of the electronic states", "method": {"name": "r²SCAN+rVV10, with Löwdin's projections of the states", "program": "our DFT code", "known_error": "In our tests on 61 crystals, our DFT code and VASP agreed within 0.05 eV on a centre and 1 point on a share nine times in ten, but another choice of orbitals often changes a share by 10 to 60% of itself, and typically moves a centre by 0.1 eV, or by 0.3 for an early metal's d and 0.7 for a metal's p."}, "notes": ["Our DFT code projects the states on free atoms' orbitals, made orthogonal by Löwdin's method, and our own script averages over energy, so counts and shares are approximate.", "A shell's centre is the mean energy of the middle 80% of its filled states, over all its element's atoms, and its marks are the means around their 10% and 90% points. Its count includes its share of the bonds, so a formally empty shell has one too.", "What a shell has below the lowest energy that is counted, as in the 2s bands of N, O and F, is left out, so its count can be short.", "Energies are from the valence-band top, and states are counted down to −12 eV. A shell may have gaps between its marks, so its centre is a mean and needn't be a level. Weight in a distant band can pull a mark far out, and the centre too.", "The shares of the highest filled and the lowest empty state are means over any states that are degenerate with them. Those within 0.3 eV can differ, since a flatter band nearby can outweigh that state.", "The rest of the states lies in shells that aren't named, such as most elements' outer s, or in no orbital, as between the atoms.", "The remaining notes are on the crystal's structure and ground state.", "In a crystal of molecules, the gap in r²SCAN+rVV10 was typically 35 to 45% narrower than by G₀W₀ in our tests."], "caution": "The crystal's structure or ground state is in some doubt; see the notes after the results.", "structure": {"cell": {"a": 5.602, "b": 10.024, "c": 11.788, "beta": 90.81}, "sites": [["C", "8f", 0.0473, 0.079, 0.1891], ["C", "8f", 0.2738, 0.0623, 0.9026], ["H", "8f", -0.0242, 0.1651, 0.1431], ["H", "8f", 0.1303, 0.3874, 0.1653], ["H", "8f", 0.1481, 0.4648, 0.5813], ["H", "8f", 0.2418, 0.0831, 0.1893], ["H", "8f", 0.2831, 0.1256, 0.9775], ["O", "8f", 0.0488, 0.2491, 0.5991], ["N", "8f", 0.0259, 0.0418, 0.8694], ["N", "8f", 0.1282, 0.1407, 0.6328]], "relaxed_in": "r²SCAN+rVV10", "starting_structure": "a measured one from the Crystallography Open Database"}, "values": {"filled_shells": {"C 2p": {"electrons_per_atom": 3.0, "centre_eV": -5.52, "lower_mark_eV": -8.6, "upper_mark_eV": -3.4}, "H 1s": {"electrons_per_atom": 0.6, "centre_eV": -5.49, "lower_mark_eV": -8.9, "upper_mark_eV": -3.2}, "O 2p": {"electrons_per_atom": 4.4, "centre_eV": -3.49, "lower_mark_eV": -8.0, "upper_mark_eV": -0.1}, "N 2p": {"electrons_per_atom": 2.6, "centre_eV": -5.06, "lower_mark_eV": -8.1, "upper_mark_eV": -0.7}}, "shares_within_0.3_eV_of_the_valence_band_top_percent": {"O 2p": 60, "N 2p": 22, "C 2p": 5, "H 1s": 1, "the rest": 12}, "shares_within_0.3_eV_of_the_conduction_band_bottom_percent": {"N 2p": 65, "O 2p": 26, "H 1s": 3, "C 2p": 1, "the rest": 4}, "shares_of_the_highest_filled_state_percent": {"O 2p": 60, "N 2p": 24, "C 2p": 3, "the rest": 13}, "shares_of_the_lowest_empty_state_percent": {"N 2p": 65, "O 2p": 27, "H 1s": 3, "C 2p": 1, "the rest": 4}}, "ground_state": {"method": "r²SCAN+rVV10", "program": "our DFT code", "energy_above_hull_meV_per_atom": 402, "magnetic_order": "none"}, "notes_on_the_results": {"notes": ["The remaining notes are on the crystal's structure and ground state.", "Its volume ends 14% smaller and its cell's c ends 12% shorter than in the measured structure from which it began. The calculation leaves out thermal and zero-point expansion.", "Another structure of this formula, a measured one (COD 4503129) in space group P-1, made of separate CH₄ON₂ and C₃H₆ON₂ groups, lies 334 meV per atom below the crystal."]}, "run_times": {"this_property": ["Our DFT code, r²SCAN+rVV10 single point with density of states (40 atoms, 75 k-points, 720-point k-mesh for the density of states): 47 s on 16 vCPUs (AMD EPYC)."]}}